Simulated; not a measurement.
{"formula": "NiSi", "space_group": "Pnma", "property": "a calculation that gave no result", "of": {"calculation": "a search for hops in a learned potential", "settings": {"ion": "Ni", "by": "vacancy"}}, "method": {"name": "a search for hops in a learned potential, for the crystal as relaxed in r²SCAN", "program": "UPET 0.3.1, and the DFT code"}, "caution": "The crystal's structure or ground state is in some doubt; see the notes after the results.", "structure": {"cell": {"a": 5.105, "b": 3.353, "c": 5.559}, "sites": [["Ni", "4c", 0.0079, 0.25, 0.1888], ["Si", "4c", 0.1787, 0.25, 0.584]], "relaxed_in": "r²SCAN", "starting_structure": "a measured one from the Crystallography Open Database"}, "ground_state": {"method": "r²SCAN", "program": "dft", "energy_above_hull_meV_per_atom": 0, "magnetic_order": "none"}, "notes_on_the_results": {"notes": ["No barrier is given for Ni by vacancies, since the lowest path that was found between Ni's own sites needs a hop of 2.69 Å, while Si's lie 2.26 Å from them, so that a cycle of jumps through those, which isn't tried, may be lower. So DFT had no sound path to calculate. The search ran in the learned potential PET-MAD, in a supercell of 64 atoms that repeats every 10.1 Å, with the crystal's lattice held. The vacancy and its saddles were then relaxed again in a cell of 256 atoms (15.1 Å), whose energies are given. Energies are counted from the vacancy's lowest form. The hops are one of 2.69 Å, with its saddle at 2.03 eV; one of 2.64 Å in the ac plane, at 2.18 eV; one of 3.35 Å along b, at 2.63 eV; one of 3.85 Å, at 3.04 eV. As the potential relaxes them, without DFT, the hops that it followed to a saddle cross the crystal along b at 2.03 eV, which fails a check and may be far off. That figure doesn't count as a value. Every barrier, place, length and energy here, but the perfect crystal's, comes from structures that the learned potential relaxed and DFT didn't. Within one search, any second potential only recalculates the energies, with no atom moved, and its figures aren't given here.", "The remaining notes are on the crystal's structure and ground state.", "Learned potentials relaxed some other structures of this formula and put them higher, and DFT didn't calculate them, so one may still be lower."]}, "run_times": {"this_calculation": ["The learned potential PET-MAD, relaxations and nudged elastic bands for a vacancy's hops (63 atoms, at least 4 paths, minima and saddles relaxed again with 255 atoms): 2.7 min on 16 vCPUs (Intel Xeon)."]}}